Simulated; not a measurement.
{"formula": "BaPuBr6", "space_group": "R-3", "property": "band gap", "method": {"name": "HSE06, without phonons or spin–orbit coupling", "program": "dft", "known_error": "We have no test on such magnets, and in our tests on four magnetic dioxides of actinides HSE06 missed the measured gap by 0.3 eV on average."}, "notes": ["Spin–orbit coupling, which is left out, splits a partly filled f shell, and may change this gap markedly.", "Coordinates of k are in the reciprocal axes of the conventional cell.", "The remaining notes are on the crystal's structure and ground state.", "A partly filled 5f shell has several states in r²SCAN, and a calculation can end in one that is up to 0.1 eV per atom above the lowest, with another gap and another ranking of the magnetic orders.", "r²SCAN puts the filled 5f levels of plutonium too high and the empty ones too low, so the real gap may be much wider than r²SCAN's, as it was by 1.5 to 2 eV in our tests of three dioxides.", "r²SCAN+rVV10 can choose the wrong magnetic order, or give one to a crystal that really has none."], "caution": "The crystal's structure or ground state is in some doubt; see the notes after the results.", "structure": {"cell": {"a": 7.083, "c": 20.362}, "sites": [["Ba", "3a", 0, 0, 0], ["Pu", "3b", 0, 0, 0.5], ["Br", "18f", -0.0034, 0.3787, 0.0873]], "relaxed_in": "r²SCAN+rVV10", "starting_structure": "a calculated one from the Alexandria database"}, "values": {"band_gap_eV": 2.11, "gap_type": "direct", "valence_top_at": "zone-boundary point k = (0, 0, 1.5)", "conduction_bottom_at": "zone-boundary point k = (0, 0, 1.5)", "least_direct_gap_eV": 2.11, "band_gap_with_spin_orbit_eV": null}, "ground_state": {"method": "r²SCAN+rVV10", "program": "dft", "energy_above_hull_meV_per_atom": 52, "band_gap_eV": 0.95, "band_gap_with_spin_orbit_eV": 1.01, "magnetic_order": "ferromagnetic", "kind_of_order_is_decided_in_this_method": false}, "notes_on_the_results": {"notes": ["Both edges belong to the majority spin.", "HSE06 with spin–orbit coupling isn't set up here for magnets. The change that the coupling makes in r²SCAN+rVV10 would leave a gap of 2.18 eV, but what it does to this partly filled shell there needn't hold in HSE06.", "The remaining notes are on the crystal's structure and ground state.", "The ground state's moments on plutonium are the spins alone, without the orbital moments that spin–orbit coupling brings. The real moments on plutonium, and their order, may be quite different, or they may vanish.", "The magnetic order is undecided, since the lowest states are too close to rank with confidence. The spins lie 7.1 Å or more apart and hardly couple, so they would be paramagnetic at all but the lowest temperatures.", "The gap depends on the order: in r²SCAN+rVV10 and on the same k-points, another state, with opposed spins and no net moment, has a gap that is 0.07 eV wider."]}, "run_times": {"this_property": ["HSE06 single point with band energies, 2 runs (8 atoms, 25 k-points, bands at 3 k-points, spin-polarised): 2.7 to 9.6 min each on 16 vCPUs (AMD EPYC).", "PBEsol+U single point, 2 runs (8 atoms, 2×2×2 k-mesh, spin-polarised): 10 to 11 s each on 4 vCPUs (AMD EPYC).", "PBEsol+U search for the lowest filling of the orbitals (8 atoms, 2×2×2 k-mesh, spin-polarised, light settings): 1.9 min on 4 vCPUs (AMD EPYC).", "Together these used 3.4 vCPU-hours."]}}